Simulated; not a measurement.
{"series": "A free film of a compound in the phase tetragonal (P4₂/nmc) with (112) faces, 10 layers of cations thick, at its crystal's own lattice, bare", "what_changes": "the compound", "about": "These values are gathered from the members' own records, and the series may have further members that aren't given here. A pair of members is compared in the methods that have both. The methods disagree on it if two put it in opposite orders, each by more than any stated margin, and it's otherwise too close to tell if one is within that margin. Signs are counted likewise. A percentage is null where the mean size is within the margin. Agreement between methods doesn't show that they're right.", "quantities": [{"quantity": "the mean surface energy of its two faces, in J/m²", "methods_and_checks": ["Single points, in VASP unless another code is named, on r²SCAN+rVV10 structures that the learned potential PET-MAD searched, at 0 K with static nuclei. One-shot HSE06 is HSE06's energy and levels on r²SCAN+rVV10's orbitals, without self-consistency. r²SCAN+rVV10's bare surface energies, as means over Wulff shapes, against 17 measured on oxides, nearly all by calorimetry on powders: 28% off on average (our mark is 25%), and 7 are too large in size; the changes between them are 79% off (mark 50%), and 37 of 49 go the right way. This missed our marks. The measurements disagree too: monoclinic ZrO2 has 3.45 J/m² by its heat of solution (Radha et al., 2009), and 1.93 by that of adsorbing water (Drazin and Castro, 2015). r²SCAN+rVV10's shifts of the outer atoms, against 18 from diffraction on TiO2, Al2O3, MgO and ZnO: 64% off on average (our mark is 40%), and 12 are too large in size; 16 of 18 have the right sign. This missed our marks. A search with twice the effort, from another seed, found a lower form, by over 0.02 J/m², in 0 of 40 bare films that keep their phase. The largest gain was 0.00 J/m², or 0% of their mean surface energy. The records give the forms so found, but a film with no such start may have missed as much."], "members": [{"member": "HfO2", "note": "A film that we count as having left this phase is 0.28 J/m² lower in r²SCAN+rVV10. Any faces with which it leaves its phase are passed over, so its faces needn't be those that it has at other thicknesses.", "r²SCAN+rVV10": 2.001, "r²SCAN": 1.713, "PBEsol": 1.622, "LDA": 1.898, "one-shot HSE06": 1.546}, {"member": "ZrO2", "note": "A film that we count as having left this phase is 0.12 J/m² lower in r²SCAN+rVV10. Any faces with which it leaves its phase are passed over, so its faces needn't be those that it has at other thicknesses.", "r²SCAN+rVV10": 1.908, "r²SCAN": 1.656, "PBEsol": 1.563, "LDA": 1.833, "one-shot HSE06": 1.534}, {"member": "Hf0.5Zr0.5O2", "note": "A film that we count as having left this phase is 0.21 J/m² lower in r²SCAN+rVV10. Any faces with which it leaves its phase are passed over, so its faces needn't be those that it has at other thicknesses.", "r²SCAN+rVV10": 1.936, "r²SCAN": 1.663, "PBEsol": 1.576, "LDA": 1.856, "one-shot HSE06": 1.521}], "agreement": {"margin": 0.02, "all methods": {"on_each_member's_sign": {"agree": 3, "disagree": 0}, "on_each_pair's_order": {"agree": 1, "disagree": 0, "too_close_to_tell": 2}}, "r²SCAN against r²SCAN+rVV10": {"on_each_member's_sign": {"agree": 3, "disagree": 0}, "on_each_pair's_order": {"agree": 2, "disagree": 0, "too_close_to_tell": 1}, "mean_difference": -0.271, "mean_absolute_difference_as_percent_of_the_mean_size": 13.9, "mean_absolute_difference_in_changes_between_members_as_percent_of_their_mean_size": 38.7}, "PBEsol against r²SCAN+rVV10": {"on_each_member's_sign": {"agree": 3, "disagree": 0}, "on_each_pair's_order": {"agree": 2, "disagree": 0, "too_close_to_tell": 1}, "mean_difference": -0.361, "mean_absolute_difference_as_percent_of_the_mean_size": 18.5, "mean_absolute_difference_in_changes_between_members_as_percent_of_their_mean_size": 36.6}, "LDA against r²SCAN+rVV10": {"on_each_member's_sign": {"agree": 3, "disagree": 0}, "on_each_pair's_order": {"agree": 3, "disagree": 0}, "mean_difference": -0.086, "mean_absolute_difference_as_percent_of_the_mean_size": 4.4, "mean_absolute_difference_in_changes_between_members_as_percent_of_their_mean_size": 30.1}, "one-shot HSE06 against r²SCAN+rVV10": {"on_each_member's_sign": {"agree": 3, "disagree": 0}, "on_each_pair's_order": {"agree": 1, "disagree": 0, "too_close_to_tell": 2}, "mean_difference": -0.415, "mean_absolute_difference_as_percent_of_the_mean_size": 21.3, "mean_absolute_difference_in_changes_between_members_as_percent_of_their_mean_size": 87.1}}}, {"quantity": "the film's energy over the compound's usual crystal, in meV per cation", "methods_and_checks": ["Single points, in VASP unless another code is named, on r²SCAN+rVV10 structures that the learned potential PET-MAD searched, at 0 K with static nuclei. One-shot HSE06 is HSE06's energy and levels on r²SCAN+rVV10's orbitals, without self-consistency. r²SCAN+rVV10's bare surface energies, as means over Wulff shapes, against 17 measured on oxides, nearly all by calorimetry on powders: 28% off on average (our mark is 25%), and 7 are too large in size; the changes between them are 79% off (mark 50%), and 37 of 49 go the right way. This missed our marks. The measurements disagree too: monoclinic ZrO2 has 3.45 J/m² by its heat of solution (Radha et al., 2009), and 1.93 by that of adsorbing water (Drazin and Castro, 2015). r²SCAN+rVV10's shifts of the outer atoms, against 18 from diffraction on TiO2, Al2O3, MgO and ZnO: 64% off on average (our mark is 40%), and 12 are too large in size; 16 of 18 have the right sign. This missed our marks. A search with twice the effort, from another seed, found a lower form, by over 0.02 J/m², in 0 of 40 bare films that keep their phase. The largest gain was 0.00 J/m², or 0% of their mean surface energy. The records give the forms so found, but a film with no such start may have missed as much."], "members": [{"member": "HfO2", "note": "A film that we count as having left this phase is 0.28 J/m² lower in r²SCAN+rVV10. Any faces with which it leaves its phase are passed over, so its faces needn't be those that it has at other thicknesses.", "r²SCAN+rVV10": 581.8, "r²SCAN": 536.4, "PBEsol": 502.9, "LDA": 545.4, "one-shot HSE06": 506.3}, {"member": "ZrO2", "note": "A film that we count as having left this phase is 0.12 J/m² lower in r²SCAN+rVV10. Any faces with which it leaves its phase are passed over, so its faces needn't be those that it has at other thicknesses.", "r²SCAN+rVV10": 501.2, "r²SCAN": 461.9, "PBEsol": 439.6, "LDA": 477.9, "one-shot HSE06": 450.8}, {"member": "Hf0.5Zr0.5O2", "note": "A film that we count as having left this phase is 0.21 J/m² lower in r²SCAN+rVV10. Any faces with which it leaves its phase are passed over, so its faces needn't be those that it has at other thicknesses.", "r²SCAN+rVV10": 537.9, "r²SCAN": 494.8, "PBEsol": 467.2, "LDA": 509.3, "one-shot HSE06": 474.1}], "agreement": {"margin": 3.0, "all methods": {"on_each_member's_sign": {"agree": 3, "disagree": 0}, "on_each_pair's_order": {"agree": 3, "disagree": 0}}, "r²SCAN against r²SCAN+rVV10": {"on_each_member's_sign": {"agree": 3, "disagree": 0}, "on_each_pair's_order": {"agree": 3, "disagree": 0}, "mean_difference": -42.6, "mean_absolute_difference_as_percent_of_the_mean_size": 7.9, "mean_absolute_difference_in_changes_between_members_as_percent_of_their_mean_size": 7.6}, "PBEsol against r²SCAN+rVV10": {"on_each_member's_sign": {"agree": 3, "disagree": 0}, "on_each_pair's_order": {"agree": 3, "disagree": 0}, "mean_difference": -70.4, "mean_absolute_difference_as_percent_of_the_mean_size": 13.0, "mean_absolute_difference_in_changes_between_members_as_percent_of_their_mean_size": 21.5}, "LDA against r²SCAN+rVV10": {"on_each_member's_sign": {"agree": 3, "disagree": 0}, "on_each_pair's_order": {"agree": 3, "disagree": 0}, "mean_difference": -29.4, "mean_absolute_difference_as_percent_of_the_mean_size": 5.4, "mean_absolute_difference_in_changes_between_members_as_percent_of_their_mean_size": 16.3}, "one-shot HSE06 against r²SCAN+rVV10": {"on_each_member's_sign": {"agree": 3, "disagree": 0}, "on_each_pair's_order": {"agree": 3, "disagree": 0}, "mean_difference": -63.2, "mean_absolute_difference_as_percent_of_the_mean_size": 11.7, "mean_absolute_difference_in_changes_between_members_as_percent_of_their_mean_size": 31.1}}}, {"quantity": "the film's gap, in eV", "methods_and_checks": ["Single points, in VASP unless another code is named, on r²SCAN+rVV10 structures that the learned potential PET-MAD searched, at 0 K with static nuclei. One-shot HSE06 is HSE06's energy and levels on r²SCAN+rVV10's orbitals, without self-consistency. The crystals' ionisation energies in HSE06, one-shot or self-consistent, against 9 from photoemission on oxides and GaN: 7% off on average (our mark is 10%), and 3 are too large in size; the changes between them are 71% off (mark 50%), and 24 of 27 go the right way. This missed our marks. A search with twice the effort, from another seed, found a lower form, by over 0.02 J/m², in 0 of 40 bare films that keep their phase. The largest gain was 0.00 J/m², or 0% of their mean surface energy. The records give the forms so found, but a film with no such start may have missed as much. One-shot gaps are wider than self-consistent ones by 10% in TiO2, 32% in CeO2, and within 5% of them in our other compounds that had both."], "members": [{"member": "HfO2", "note": "A film that we count as having left this phase is 0.28 J/m² lower in r²SCAN+rVV10. Any faces with which it leaves its phase are passed over, so its faces needn't be those that it has at other thicknesses.", "r²SCAN+rVV10": 4.35, "one-shot HSE06": 5.6}, {"member": "ZrO2", "note": "A film that we count as having left this phase is 0.12 J/m² lower in r²SCAN+rVV10. Any faces with which it leaves its phase are passed over, so its faces needn't be those that it has at other thicknesses.", "r²SCAN+rVV10": 3.96, "one-shot HSE06": 5.16}, {"member": "Hf0.5Zr0.5O2", "note": "A film that we count as having left this phase is 0.21 J/m² lower in r²SCAN+rVV10. Any faces with which it leaves its phase are passed over, so its faces needn't be those that it has at other thicknesses.", "r²SCAN+rVV10": 4.11, "one-shot HSE06": 5.32}], "agreement": {"margin": 0.05, "one-shot HSE06 against r²SCAN+rVV10": {"on_each_member's_sign": {"agree": 3, "disagree": 0}, "on_each_pair's_order": {"agree": 3, "disagree": 0}, "mean_difference": 1.22, "mean_absolute_difference_as_percent_of_the_mean_size": 29.5, "mean_absolute_difference_in_changes_between_members_as_percent_of_their_mean_size": 12.8}}}, {"quantity": "the crystal's ionisation energy through the film's faces, as their mean, in eV", "methods_and_checks": ["Single points, in VASP unless another code is named, on r²SCAN+rVV10 structures that the learned potential PET-MAD searched, at 0 K with static nuclei. One-shot HSE06 is HSE06's energy and levels on r²SCAN+rVV10's orbitals, without self-consistency. The crystals' ionisation energies in HSE06, one-shot or self-consistent, against 9 from photoemission on oxides and GaN: 7% off on average (our mark is 10%), and 3 are too large in size; the changes between them are 71% off (mark 50%), and 24 of 27 go the right way. This missed our marks. A search with twice the effort, from another seed, found a lower form, by over 0.02 J/m², in 0 of 40 bare films that keep their phase. The largest gain was 0.00 J/m², or 0% of their mean surface energy. The records give the forms so found, but a film with no such start may have missed as much. One-shot gaps are wider than self-consistent ones by 10% in TiO2, 32% in CeO2, and within 5% of them in our other compounds that had both."], "members": [{"member": "HfO2", "note": "A film that we count as having left this phase is 0.28 J/m² lower in r²SCAN+rVV10. Any faces with which it leaves its phase are passed over, so its faces needn't be those that it has at other thicknesses.", "r²SCAN+rVV10": 7.32, "one-shot HSE06": 8.03}, {"member": "ZrO2", "note": "A film that we count as having left this phase is 0.12 J/m² lower in r²SCAN+rVV10. Any faces with which it leaves its phase are passed over, so its faces needn't be those that it has at other thicknesses.", "r²SCAN+rVV10": 7.04, "one-shot HSE06": 7.76}, {"member": "Hf0.5Zr0.5O2", "note": "A film that we count as having left this phase is 0.21 J/m² lower in r²SCAN+rVV10. Any faces with which it leaves its phase are passed over, so its faces needn't be those that it has at other thicknesses.", "r²SCAN+rVV10": 7.21, "one-shot HSE06": 7.91}], "agreement": {"margin": 0.05, "one-shot HSE06 against r²SCAN+rVV10": {"on_each_member's_sign": {"agree": 3, "disagree": 0}, "on_each_pair's_order": {"agree": 3, "disagree": 0}, "mean_difference": 0.71, "mean_absolute_difference_as_percent_of_the_mean_size": 9.9, "mean_absolute_difference_in_changes_between_members_as_percent_of_their_mean_size": 7.1}}}, {"quantity": "the mean surface stress, in N/m", "methods_and_checks": ["Single points, in VASP unless another code is named, on r²SCAN+rVV10 structures that the learned potential PET-MAD searched, at 0 K with static nuclei. One-shot HSE06 is HSE06's energy and levels on r²SCAN+rVV10's orbitals, without self-consistency. It hasn't been checked against measurements. A search with twice the effort, from another seed, found a lower form, by over 0.02 J/m², in 0 of 40 bare films that keep their phase. The largest gain was 0.00 J/m², or 0% of their mean surface energy. The records give the forms so found, but a film with no such start may have missed as much."], "members": [{"member": "HfO2", "note": "A film that we count as having left this phase is 0.28 J/m² lower in r²SCAN+rVV10. Any faces with which it leaves its phase are passed over, so its faces needn't be those that it has at other thicknesses.", "r²SCAN+rVV10": 0.02}, {"member": "ZrO2", "note": "A film that we count as having left this phase is 0.12 J/m² lower in r²SCAN+rVV10. Any faces with which it leaves its phase are passed over, so its faces needn't be those that it has at other thicknesses.", "r²SCAN+rVV10": 1.57}, {"member": "Hf0.5Zr0.5O2", "note": "A film that we count as having left this phase is 0.21 J/m² lower in r²SCAN+rVV10. Any faces with which it leaves its phase are passed over, so its faces needn't be those that it has at other thicknesses.", "r²SCAN+rVV10": 0.72}]}]}